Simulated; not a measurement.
{"formula": "NiPd5Zn2", "space_group": "Pbam", "property": "relaxed structure and formation energy", "method": {"name": "r²SCAN", "program": "dft", "known_error": "On magnetic metals in our tests, it missed measured formation enthalpies by 0.08 eV per atom and volumes by 2% on average. Its competing phases and elements may have used any of our builds. Put on one zero, their energies agreed within 0.13 meV per atom in nine of ten, but about one magnetic run in fifty ended in another state."}, "notes": ["A learned potential took the relaxation's first steps, and DFT finished it. No distortion of lower symmetry was looked for, except any that an order of spins or orbitals brings, so the crystal may be unstable against one.", "The hull is built from a list of measured and predicted phases of these elements, in the same method. Most of those were relaxed by a learned potential and then loosely by DFT, which in a few left the potential's cell as it was.", "In our tests the cohesive energies of 22 transition metals missed by 0.4 eV per atom on average, and a compound carries its elements' errors in proportion.", "The states at the Fermi level are averaged over about 0.1 eV.", "A label such as Pd1 counts that element's sites, in the structure's order.", "The formation energy is relative to ferromagnetic fcc Ni, fcc Pd (ferromagnetic in r²SCAN, unlike the real metal; the moments lower that metal by about 10 meV per Pd atom) and hcp Zn.", "Our list of phases has no other structure of this formula, so none was compared.", "r²SCAN can give a metal moments that are too large, or that the real one lacks, and can choose the wrong order."], "structure": {"cell": {"a": 5.301, "b": 10.238, "c": 4.148}, "sites": [["Ni", "2a", 0, 0, 0], ["Pd", "2c", 0, 0.5, 0], ["Pd", "4g", 0.1255, 0.235, 0], ["Pd", "4h", 0.1711, 0.8863, 0.5], ["Zn", "4h", 0.1641, 0.6298, 0.5]], "relaxed_in": "r²SCAN", "before_relaxation": {"source": "a calculated one from the Alexandria database", "space_group": "Pbam", "cell": {"a": 5.357, "b": 10.357, "c": 4.196}, "sites": [["Ni", "2a", 0, 0, 0], ["Pd", "2c", 0, 0.5, 0], ["Pd", "4g", 0.1218, 0.2365, 0], ["Pd", "4h", 0.1719, 0.8864, 0.5], ["Zn", "4h", 0.1673, 0.6301, 0.5]]}}, "values": {"formation_energy_eV_per_atom": -0.319, "energy_above_hull_meV_per_atom": 44, "cohesive_energy_eV_per_atom": 3.83, "band_gap_eV": 0.0, "states_at_fermi_level_per_eV_per_atom": 0.42, "unenhanced_sommerfeld_coefficient_mJ_per_K2_per_mol_of_atoms": 0.99, "density_g_per_cm3": 10.64, "volume_Å3_per_atom": 14.07, "magnetic_order": "ferromagnetic", "kind_of_order_is_decided_in_this_method": true, "net_moment_μB_per_formula_unit": 1.62, "dimensions_of_bonding": 3, "is_polar": false, "nearest_neighbours_Å": {"Ni–Pd": 2.5, "Pd–Zn": 2.59}, "neighbours": {"Ni": "8 Pd (2 at 2.50, 4 at 2.55 and 2 at 2.65 Å) and 4 Zn at 3.04 Å", "Pd1": "4 Zn at 2.61 Å, 2 Ni at 2.65 Å and 6 Pd (2 at 2.79 and 4 at 2.95 Å)", "Pd2": "1 Ni at 2.50 Å, 4 Zn (2 at 2.59 and 2 at 2.93 Å) and 7 Pd at 2.67 to 2.88 Å", "Pd3": "2 Ni at 2.55 Å, 4 Zn at 2.62 to 2.69 Å and 7 Pd (2 at 2.80, 2 at 2.88 and 3 at 2.95 Å)", "Zn": "10 Pd at 2.59 to 2.93 Å and 2 Ni at 3.04 Å"}, "shortest_distances_of_other_pairs_Å": {"Zn–Zn": 3.18}, "lowest_mixture_of_other_formulas": [{"formula": "Pd2Zn", "space_group": "Pnma", "share_of_atoms": 0.75, "formation_energy_eV_per_atom": -0.48, "structure_is_from": "the Materials Project"}, {"formula": "NiPd3", "space_group": "P4/mmm", "share_of_atoms": 0.167, "formation_energy_eV_per_atom": -0.023, "structure_is_by_analogy": true}, {"formula": "Ni", "share_of_atoms": 0.083}], "energy_above_that_mixture_meV_per_atom": 44}, "run_times": {"relaxation_and_ground_state": ["The learned potential PET-OMat, first guess at the structure, which DFT may not use (16 atoms): 17 s on 4 vCPUs (Intel Xeon).", "r²SCAN single point, 2 runs (16 atoms): 35 s (210 k-points, light settings) and 42 s (48 k-points, spin-polarised) on 4 vCPUs (Intel Xeon).", "r²SCAN single point, 14 runs (spin-polarised): from 25 s (16 atoms, 210 k-points, light settings) to 3.9 min (32 atoms, 96 k-points, light settings) on 16 vCPUs (Intel Xeon), summing to 20 min.", "r²SCAN relaxation (16 atoms, 180 k-points, spin-polarised, 5 steps): 65 s on 16 vCPUs (Intel Xeon).", "r²SCAN single point with band energies (16 atoms, 400 k-points, bands at 197 k-points, spin-polarised): 2.1 min on 16 vCPUs (Intel Xeon).", "Together these used 6.4 vCPU-hours."]}}